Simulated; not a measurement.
{"formula": "ScPdZn3", "space_group": "Pm-3m", "property": "relaxed structure and formation energy", "method": {"name": "r²SCAN", "program": "dft", "known_error": "On alloys and other crystals with few anions or none in our tests, it missed measured formation enthalpies by 0.05 eV per atom and volumes by 1.5% on average. Its competing phases and elements may have used any of our builds. Put on one zero, their energies agreed within 0.13 meV per atom in nine of ten, but about one magnetic run in fifty ended in another state."}, "notes": ["A learned potential took the relaxation's first steps, and DFT finished it. No distortion of lower symmetry was looked for, except any that an order of spins or orbitals brings, so the crystal may be unstable against one.", "The hull is built from a list of measured and predicted phases of these elements, in the same method. Most of those were relaxed by a learned potential and then loosely by DFT, which in a few left the potential's cell as it was.", "In our tests the cohesive energies of 22 transition metals missed by 0.4 eV per atom on average, and a compound carries its elements' errors in proportion.", "The states at the Fermi level are averaged over about 0.1 eV.", "A label such as Zn1 counts that element's sites, in the structure's order.", "The formation energy is relative to hcp Sc (ferromagnetic in r²SCAN, unlike the real metal; the moments lower that metal by about 40 meV per Sc atom), fcc Pd (ferromagnetic in r²SCAN, unlike the real metal; the moments lower that metal by about 10 meV per Pd atom) and hcp Zn.", "Our list of phases has no other structure of this formula, so none was compared."], "values": {"formation_energy_eV_per_atom": -0.494, "energy_above_hull_meV_per_atom": 8, "cohesive_energy_eV_per_atom": 3.0, "band_gap_eV": 0.0, "states_at_fermi_level_per_eV_per_atom": 0.51, "unenhanced_sommerfeld_coefficient_mJ_per_K2_per_mol_of_atoms": 1.21, "density_g_per_cm3": 7.18, "volume_Å3_per_atom": 16.06, "magnetic_order": "none", "dimensions_of_bonding": 3, "is_polar": false, "nearest_neighbours_Å": {"Pd–Zn": 2.6, "Zn–Zn": 2.71, "Sc–Zn": 2.83}, "neighbours": {"Sc": "10 Zn (8 at 2.83 and 2 at 3.11 Å) and 4 Pd at 3.11 Å", "Pd": "8 Zn at 2.60 Å and 4 Sc at 3.11 Å [cuboctahedron]", "Zn1": "8 Zn at 3.04 Å and 6 Sc at 3.11 Å", "Zn2": "3 Pd at 2.60 Å, 4 Zn (3 at 2.71 and 1 at 3.04 Å) and 3 Sc at 2.83 Å"}, "lowest_mixture_of_other_formulas": [{"formula": "ScPdZn", "space_group": "Cmcm", "share_of_atoms": 0.36, "formation_energy_eV_per_atom": -0.739, "structure_is_from": "the Materials Project"}, {"formula": "PdZn3", "space_group": "I4/mmm", "share_of_atoms": 0.32, "formation_energy_eV_per_atom": -0.376, "structure_is_from": "the Materials Project"}, {"formula": "ScZn3", "space_group": "Pnma", "share_of_atoms": 0.32, "formation_energy_eV_per_atom": -0.359, "structure_is_by_analogy": true}], "energy_above_that_mixture_meV_per_atom": 8}, "structure": {"cell": {"a": 6.223}, "sites": [["Sc", "3c", 0, 0.5, 0.5], ["Pd", "3d", 0.5, 0, 0], ["Zn", "1b", 0.5, 0.5, 0.5], ["Zn", "8g", 0.218, 0.218, 0.218]], "relaxed_in": "r²SCAN", "before_relaxation": {"source": "a calculated one from the Alexandria database", "space_group": "Pm-3m", "cell": {"a": 6.284}, "sites": [["Sc", "3c", 0, 0.5, 0.5], ["Pd", "3d", 0.5, 0, 0], ["Zn", "1b", 0.5, 0.5, 0.5], ["Zn", "8g", 0.2206, 0.2206, 0.2206]]}}, "notes_on_the_results": {"notes": ["The relaxed crystal is itself among the listed phases, one from Alexandria.", "No lower state came from starting with parallel or opposed spins."]}, "run_times": {"relaxation_and_ground_state": ["The learned potential PET-MAD, first guess at the structure, which DFT may not use (15 atoms): 13 s on 4 vCPUs (AMD EPYC).", "r²SCAN single point, 7 runs (15 atoms): from 8 s (128 k-points, light settings) to 24 s (128 k-points, spin-polarised, light settings) on 4 vCPUs (AMD EPYC), summing to 1.8 min.", "r²SCAN single point, 2 runs (30 atoms, spin-polarised, light settings): 16 s (4×4×4 k-mesh) and 28 s (64 k-points) on 16 vCPUs (AMD EPYC).", "r²SCAN relaxation (15 atoms, 256 k-points, 3 steps): 8 s on 16 vCPUs (AMD EPYC).", "r²SCAN single point with band energies (15 atoms, 256 k-points, bands at 44 k-points): 26 s on 4 vCPUs (AMD EPYC).", "Together these used 24 vCPU-minutes."]}}